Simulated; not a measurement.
{"formula": "Pd5PtCu6", "space_group": "Cmmm", "property": "electric field gradients and quadrupole couplings", "method": {"name": "r²SCAN", "program": "dft", "known_error": "In our tests on 74 crystals, 83 quadrupole couplings of various elements lay typically 10% from the measured ones, and within 25% four times in five, though small ones can be far off."}, "notes": ["Spin–orbit coupling is left out, which can move the gradients at and beside Pt. In our tests it moved some heavy elements' by next to nothing, and Bi's in Bi₂Se₃ by over half."], "caution": "Some of these results are doubtful; see the notes after them.", "values": {"sites": null}, "structure": {"cell": {"a": 4.223, "b": 12.669, "c": 5.945}, "sites": [["Pd", "2a", 0, 0, 0], ["Pd", "4i", 0, 0.3324, 0], ["Pd", "4j", 0, 0.333, 0.5], ["Pt", "2d", 0, 0, 0.5], ["Cu", "4l", 0, 0.5, 0.2499], ["Cu", "8n", 0, 0.1663, 0.2503]], "relaxed_in": "r²SCAN", "starting_structure": "a calculated one from the Alexandria database"}, "ground_state": {"method": "r²SCAN", "program": "dft", "energy_above_hull_meV_per_atom": 5, "magnetic_order": "none"}, "notes_on_the_results": {"notes": ["The gradients are for atoms at rest. Vzz is the tensor's principal value of largest size, in 10²¹ V/m², and η its asymmetry. A site's number counts its element's sites in the structure's order. None is given as a value, since a gradient at Pt didn't settle.", "The gradient at Pt didn't settle, since its Vzz of about +0.56 changes by 0.41 on a coarser mesh of k-points.", "Vzz at other sites: Pd1 +0.77, Pd2 +0.38, Pd3 −0.13, Cu1 −0.22, Cu2 +0.15. Vzz at Pd2 and Pd3 is unsure, since it changes much with the k-points.", "At another element's site that isn't called unsure, a coarser mesh of k-points may change the gradient by up to a quarter, or by 0.04 × 10²¹ V/m² where it is small."]}, "run_times": {"this_property": ["r²SCAN single point with electric field gradients (12 atoms, 1,200 k-points, 800 eV cutoff): 58 s on 16 vCPUs (AMD EPYC).", "r²SCAN single point with electric field gradients (12 atoms, 540 k-points, 800 eV cutoff): 82 s on 4 vCPUs (AMD EPYC).", "Together these used 21 vCPU-minutes."]}}